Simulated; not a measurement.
{"formula": "ZrS2", "space_group": "P-3m1", "property": "the optical frequencies, with the atoms that move in each", "method": {"name": "lattice dynamics at Γ, starting from the crystal as relaxed in vdW-DF2", "program": "VASP 6.6.1", "run_in": "vdW-DF2", "as_run": ["VASP calculated the vibrations at Γ from displacements in vdW-DF2, for the relaxed crystal."], "in_general": "The harmonic frequencies at the zone centre of the primitive cell are calculated in the ground state's own method and magnetic order, for a metal or an insulator. They leave out the longitudinal shift, anharmonicity and the rest of the zone, so they can't show that a crystal is stable. Against 15 or more crystals' measurements, r²SCAN's and HSE06's highest frequency was typically 2 or 3% off, more if soft. Our DFT code gives the force constants, or VASP the forces on displaced atoms, from which our own scripts take them. The scripts impose the crystal's symmetry and the acoustic sum rule, and find the modes."}, "notes": ["VASP calculated the vibrations at Γ from displacements in vdW-DF2, for the relaxed crystal."], "values": {"lowest_optical_vibration_at_Γ_in_cm⁻¹": 122, "highest_vibration_at_Γ_without_the_longitudinal_shift_in_cm⁻¹": 301}, "structure": {"cell": {"a": 3.778, "c": 6.051}, "sites": [["Zr", "1a", 0, 0, 0], ["S", "2d", "1/3", "2/3", 0.2399]], "relaxed_in": "vdW-DF2", "starting_structure": "a calculated one from the Materials Project"}, "notes_on_the_results": {"notes": ["Optical vibrations at Γ in cm⁻¹, each with the element that has the largest share of its kinetic energy: 122 (×2, 59% S), 234 (×2, 100% S), 297 (59% S), 301 (100% S). In a polar crystal these are the transverse frequencies.", "Each element's frequency in cm⁻¹, if one of its atoms moved in every primitive cell, all in step, with the other atoms held, as a root mean square over sites and directions: Zr 127 and S 212. That leaves out the forces between an atom and its own copies, the nearest 3.8 Å away, so an atom that moved alone could be far faster. The root mean square of all the frequencies at Γ, with the three acoustic ones as zero, is 188 cm⁻¹."]}, "run_times": {"this_calculation": ["VASP, vdW-DF2 forces in one displaced cell for Γ phonons, 4 runs (3 atoms, 240 k-points): 39 to 50 s each on 16 vCPUs, summing to 2.9 min."]}}